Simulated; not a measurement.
{"formula": "KCaMoCl6", "space_group": "P-31c", "property": "electric field gradients and quadrupole couplings", "method": {"name": "r²SCAN+U+rVV10 (U = 2.7 eV on Mo)", "program": "dft", "known_error": "In our tests on 74 crystals, none a known magnet or with a U, 83 quadrupole couplings lay typically 10% from the measured ones, but small ones can be far off, and in four salts with nearly degenerate d orbitals Fe's Mössbauer splittings were mostly 1.6 to 3 times too large."}, "notes": ["The gradients are for atoms at rest. Vzz is the tensor's principal value of largest size. A coupling is the size of eQVzz/h, for the isotope's tabulated quadrupole moment Q (Stone, IAEA, INDC(NDS)-0833, 2021).", "The gradients are those of the magnetic state, whose order, uneven filling of the orbitals or slight distortion can give a site a gradient or an asymmetry that the structure's symmetry forbids. Where it makes a site's atoms differ, the largest is given. An NQR line leaves out the hyperfine field of that order, which would split it.", "The remaining notes are on the crystal's structure and ground state.", "r²SCAN+U+rVV10 can choose the wrong magnetic order, or give one to a crystal that really has none."], "caution": "The crystal's structure or ground state is in some doubt; see the notes after the results.", "structure": {"cell": {"a": 6.783, "c": 13.025}, "sites": [["K", "2b", 0, 0, 0], ["Ca", "2c", "1/3", "2/3", 0.25], ["Mo", "2d", "2/3", "1/3", 0.25], ["Cl", "12i", 0.0277, 0.3788, 0.639]], "relaxed_in": "r²SCAN+U+rVV10 (U = 2.7 eV on Mo)", "starting_structure": "a calculated one from the Alexandria database"}, "values": {"sites": {"K": {"Vzz_1e21_V_per_m2": -0.41, "asymmetry": 0.0, "isotope": "39K", "quadrupole_coupling_size_MHz": 0.6, "highest_NQR_line_MHz": 0.3}, "Ca": {"Vzz_1e21_V_per_m2": 0.99, "asymmetry": 0.0, "isotope": "43Ca", "quadrupole_coupling_size_MHz": 0.977, "highest_NQR_line_MHz": 0.209}, "Mo": {"Vzz_1e21_V_per_m2": -0.199, "asymmetry": 0.0, "isotope": "95Mo", "quadrupole_coupling_size_MHz": 0.106, "highest_NQR_line_MHz": 0.032}, "Cl": {"Vzz_1e21_V_per_m2": 10.1, "asymmetry": 0.45, "Vzz_axis": "towards a neighbouring Mo", "isotope": "35Cl", "quadrupole_coupling_size_MHz": 19.9, "highest_NQR_line_MHz": 10.3}}}, "ground_state": {"method": "r²SCAN+U+rVV10", "program": "dft", "energy_above_hull_meV_per_atom": 14, "magnetic_order": "ferromagnetic", "kind_of_order_is_decided_in_this_method": false}, "notes_on_the_results": {"notes": ["By Löwdin's projections, Cl's p orbital along the axis of Vzz holds 1.73 electrons, and the two across it 1.90 each on average. These counts move charge from anions to cations, so they compare only between sites with like neighbours, and to about 0.03 electron. In our tests an imbalance of under 0.2 electron followed the gradient poorly.", "The remaining notes are on the crystal's structure and ground state.", "The magnetic order is undecided, since the lowest states are too close to rank with confidence.", "The gap depends on the order: in r²SCAN+U+rVV10 and on the same k-points, another state, with opposed spins and no net moment, has a gap that is 0.07 eV wider.", "The gap in r²SCAN+U+rVV10 may be too narrow, but a U on Mo or W can also open a gap in a crystal that is really a metal."]}, "run_times": {"this_property": ["r²SCAN+U+rVV10 single point with electric field gradients (18 atoms, 75 k-points, spin-polarised): 26 s on 16 vCPUs (Intel Xeon).", "r²SCAN+U+rVV10 single point (18 atoms, 75 k-points, spin-polarised): 23 s on 16 vCPUs (AMD EPYC).", "Together these used 13 vCPU-minutes."]}}